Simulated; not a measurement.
{"series": "Ions by the loss of Cp from LaCp2X, in the gas", "what_changes": "the ligand X", "about": "These values are gathered from the members' own records, and the series may have further members that aren't given here. A pair of members is compared in the methods that have both. The methods disagree on it if two put it in opposite orders, each by more than any stated margin, and it's otherwise too close to tell if one is within that margin. Signs are counted likewise. A percentage is null where the mean size is within the margin. Agreement between methods doesn't show that they're right.", "quantities": [{"quantity": "the threshold at 0 K of dissociative attachment, with the electron on what is lost, in eV", "methods_and_checks": ["A threshold is the least energy that an electron has to bring for the parts at rest, with no barrier or resonance calculated, and a negative one means that the step gives out energy. Single points in PySCF, in a triple-zeta basis with diffuse functions (quadruple zeta for CCSD(T)), on ωB97X-D3(BJ) structures, with a shared spin–orbit shift and, unless the value is vertical, zero-point energy. A member may never have been made. Each ion has the lowest form that any start reached. Other isomers weren't searched for, and may lie lower. Thresholds of attachment aren't checked against measurements."], "members": [{"member": "e⁻ + LaCp3 → LaCp2 + Cp⁻ (X = Cp)", "ωB97M-V": 2.6, "PBE0-D3(BJ)": 2.36, "r²SCAN-D4": 2.28, "B2GP-PLYP-D3(BJ)": 2.59}, {"member": "e⁻ + LaCp2H → LaCpH + Cp⁻ (X = H)", "ωB97M-V": 2.68, "PBE0-D3(BJ)": 2.49, "r²SCAN-D4": 2.41, "B2GP-PLYP-D3(BJ)": 2.72}, {"member": "e⁻ + LaCp2(SiH3) → LaCp(SiH3) + Cp⁻ (X = SiH3, silyl)", "ωB97M-V": 2.77, "PBE0-D3(BJ)": 2.58, "r²SCAN-D4": 2.48, "B2GP-PLYP-D3(BJ)": 2.8}, {"member": "e⁻ + LaCp2Br → LaCpBr + Cp⁻ (X = Br)", "ωB97M-V": 2.74, "PBE0-D3(BJ)": 2.55, "r²SCAN-D4": 2.46, "B2GP-PLYP-D3(BJ)": 2.77}, {"member": "e⁻ + LaCp2(SH) → LaCp(SH) + Cp⁻ (X = SH, sulfanyl)", "ωB97M-V": 2.79, "PBE0-D3(BJ)": 2.59, "r²SCAN-D4": 2.5, "B2GP-PLYP-D3(BJ)": 2.81}], "agreement": {"margin": 0.05, "all methods": {"on_each_member's_sign": {"agree": 5, "disagree": 0}, "on_each_pair's_order": {"agree": 6, "disagree": 0, "too_close_to_tell": 4}}, "PBE0-D3(BJ) against ωB97M-V": {"on_each_member's_sign": {"agree": 5, "disagree": 0}, "on_each_pair's_order": {"agree": 7, "disagree": 0, "too_close_to_tell": 3}, "mean_difference": -0.202, "mean_absolute_difference_as_percent_of_the_mean_size": 7.4, "mean_absolute_difference_in_changes_between_members_as_percent_of_their_mean_size": 23.4}, "r²SCAN-D4 against ωB97M-V": {"on_each_member's_sign": {"agree": 5, "disagree": 0}, "on_each_pair's_order": {"agree": 6, "disagree": 0, "too_close_to_tell": 4}, "mean_difference": -0.29, "mean_absolute_difference_as_percent_of_the_mean_size": 10.7, "mean_absolute_difference_in_changes_between_members_as_percent_of_their_mean_size": 23.4}, "B2GP-PLYP-D3(BJ) against ωB97M-V": {"on_each_member's_sign": {"agree": 5, "disagree": 0}, "on_each_pair's_order": {"agree": 6, "disagree": 0, "too_close_to_tell": 4}, "mean_difference": 0.022, "mean_absolute_difference_as_percent_of_the_mean_size": 1.0, "mean_absolute_difference_in_changes_between_members_as_percent_of_their_mean_size": 23.4}}}, {"quantity": "the threshold at 0 K of dissociative ionisation, in eV", "methods_and_checks": ["A threshold is the least energy that an electron has to bring for the parts at rest, with no barrier or resonance calculated, and a negative one means that the step gives out energy. Single points in PySCF, in a triple-zeta basis with diffuse functions (quadruple zeta for CCSD(T)), on ωB97X-D3(BJ) structures, with a shared spin–orbit shift and, unless the value is vertical, zero-point energy. A member may never have been made. Each ion has the lowest form that any start reached. Other isomers weren't searched for, and may lie lower. The check that follows covers only the members that are marked as within it. On 16 measured thresholds of dissociative ionisation (of halomethanes, three hydrides and three carbonyls), ωB97M-V is off by a mean of 0.25 eV (2.1%), which passes the limit of 3% that was set beforehand, as do its trends."], "members": [{"member": "e⁻ + LaCp3 → LaCp2⁺ + Cp + 2 e⁻ (X = Cp)", "ωB97M-V": 8.91, "PBE0-D3(BJ)": 8.7, "r²SCAN-D4": 8.68, "B2GP-PLYP-D3(BJ)": 9.02}, {"member": "e⁻ + LaCp2H → LaCpH⁺ + Cp + 2 e⁻ (X = H)", "ωB97M-V": 9.35, "PBE0-D3(BJ)": 9.19, "r²SCAN-D4": 9.13, "B2GP-PLYP-D3(BJ)": 9.5}, {"member": "e⁻ + LaCp2(SiH3) → LaCp(SiH3)⁺ (rearranged) + Cp + 2 e⁻ (X = SiH3, silyl)", "note": "LaCp(SiH3)⁺ has 2 new La–H contacts at a bonding distance (2.36, 2.52 Å). So this value isn't comparable with an intact ion's.", "ωB97M-V": 9.31, "PBE0-D3(BJ)": 9.22, "r²SCAN-D4": 9.14, "B2GP-PLYP-D3(BJ)": 9.5}, {"member": "e⁻ + LaCp2Br → LaCpBr⁺ + Cp + 2 e⁻ (X = Br)", "ωB97M-V": 9.64, "PBE0-D3(BJ)": 9.48, "r²SCAN-D4": 9.39, "B2GP-PLYP-D3(BJ)": 9.79}, {"member": "e⁻ + LaCp2(SH) → LaCp(SH)⁺ + Cp + 2 e⁻ (X = SH, sulfanyl)", "ωB97M-V": 9.51, "PBE0-D3(BJ)": 9.33, "r²SCAN-D4": 9.24, "B2GP-PLYP-D3(BJ)": 9.65}], "agreement": {"margin": 0.05, "all methods": {"on_each_member's_sign": {"agree": 5, "disagree": 0}, "on_each_pair's_order": {"agree": 9, "disagree": 0, "too_close_to_tell": 1}}, "PBE0-D3(BJ) against ωB97M-V": {"on_each_member's_sign": {"agree": 5, "disagree": 0}, "on_each_pair's_order": {"agree": 9, "disagree": 0, "too_close_to_tell": 1}, "mean_difference": -0.16, "mean_absolute_difference_as_percent_of_the_mean_size": 1.7, "mean_absolute_difference_in_changes_between_members_as_percent_of_their_mean_size": 15.7}, "r²SCAN-D4 against ωB97M-V": {"on_each_member's_sign": {"agree": 5, "disagree": 0}, "on_each_pair's_order": {"agree": 9, "disagree": 0, "too_close_to_tell": 1}, "mean_difference": -0.228, "mean_absolute_difference_as_percent_of_the_mean_size": 2.4, "mean_absolute_difference_in_changes_between_members_as_percent_of_their_mean_size": 13.9}, "B2GP-PLYP-D3(BJ) against ωB97M-V": {"on_each_member's_sign": {"agree": 5, "disagree": 0}, "on_each_pair's_order": {"agree": 9, "disagree": 0, "too_close_to_tell": 1}, "mean_difference": 0.148, "mean_absolute_difference_as_percent_of_the_mean_size": 1.6, "mean_absolute_difference_in_changes_between_members_as_percent_of_their_mean_size": 10.2}}}, {"quantity": "the threshold at 0 K of dissociative attachment, with the electron on what remains, in eV", "methods_and_checks": ["A threshold is the least energy that an electron has to bring for the parts at rest, with no barrier or resonance calculated, and a negative one means that the step gives out energy. Single points in PySCF, in a triple-zeta basis with diffuse functions (quadruple zeta for CCSD(T)), on ωB97X-D3(BJ) structures, with a shared spin–orbit shift and, unless the value is vertical, zero-point energy. A member may never have been made. Each ion has the lowest form that any start reached. Other isomers weren't searched for, and may lie lower. Thresholds of attachment aren't checked against measurements."], "members": [{"member": "e⁻ + LaCp3 → LaCp2⁻ + Cp (X = Cp)", "note": "The triplet of LaCp2⁻ lies too close to its singlet to be sure of its spin. In ωB97M-V, LaCp2⁻ is a mixture of spins (⟨S²⟩ is 0.59, against 0.00 for a pure singlet), and no energy is corrected for that.", "ωB97M-V": 4.0, "PBE0-D3(BJ)": 3.61, "r²SCAN-D4": 3.45, "B2GP-PLYP-D3(BJ)": 3.99}, {"member": "e⁻ + LaCp2H → LaCpH⁻ + Cp (X = H)", "ωB97M-V": 3.91, "PBE0-D3(BJ)": 3.64, "r²SCAN-D4": 3.49, "B2GP-PLYP-D3(BJ)": 3.97}, {"member": "e⁻ + LaCp2(SiH3) → LaCp(SiH3)⁻ + Cp (X = SiH3, silyl)", "note": "The methods disagree on the spin of LaCp(SiH3)⁻: the triplet is lower in r²SCAN-D4, by up to 0.02 eV. The relaxed LaCp(SiH3)⁻ is taken as the singlet in every method. In ωB97M-V, LaCp(SiH3)⁻ is a mixture of spins (⟨S²⟩ is 0.29, against 0.00 for a pure singlet), and no energy is corrected for that.", "ωB97M-V": 3.75, "PBE0-D3(BJ)": 3.5, "r²SCAN-D4": 3.33, "B2GP-PLYP-D3(BJ)": 3.85}, {"member": "e⁻ + LaCp2Br → LaCpBr⁻ + Cp (X = Br)", "note": "In ωB97M-V, LaCpBr⁻ is a mixture of spins (⟨S²⟩ is 0.23, against 0.00 for a pure singlet), and no energy is corrected for that.", "ωB97M-V": 3.73, "PBE0-D3(BJ)": 3.47, "r²SCAN-D4": 3.31, "B2GP-PLYP-D3(BJ)": 3.81}, {"member": "e⁻ + LaCp2(SH) → LaCp(SH)⁻ + Cp (X = SH, sulfanyl)", "ωB97M-V": 3.77, "PBE0-D3(BJ)": 3.53, "r²SCAN-D4": 3.37, "B2GP-PLYP-D3(BJ)": 3.84}], "agreement": {"margin": 0.05, "all methods": {"on_each_member's_sign": {"agree": 5, "disagree": 0}, "on_each_pair's_order": {"agree": 6, "disagree": 0, "too_close_to_tell": 4}}, "PBE0-D3(BJ) against ωB97M-V": {"on_each_member's_sign": {"agree": 5, "disagree": 0}, "on_each_pair's_order": {"agree": 6, "disagree": 0, "too_close_to_tell": 4}, "mean_difference": -0.282, "mean_absolute_difference_as_percent_of_the_mean_size": 7.4, "mean_absolute_difference_in_changes_between_members_as_percent_of_their_mean_size": 45.7}, "r²SCAN-D4 against ωB97M-V": {"on_each_member's_sign": {"agree": 5, "disagree": 0}, "on_each_pair's_order": {"agree": 6, "disagree": 0, "too_close_to_tell": 4}, "mean_difference": -0.442, "mean_absolute_difference_as_percent_of_the_mean_size": 11.5, "mean_absolute_difference_in_changes_between_members_as_percent_of_their_mean_size": 42.9}, "B2GP-PLYP-D3(BJ) against ωB97M-V": {"on_each_member's_sign": {"agree": 5, "disagree": 0}, "on_each_pair's_order": {"agree": 6, "disagree": 0, "too_close_to_tell": 4}, "mean_difference": 0.06, "mean_absolute_difference_as_percent_of_the_mean_size": 1.7, "mean_absolute_difference_in_changes_between_members_as_percent_of_their_mean_size": 34.3}}}]}